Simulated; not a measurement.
{"material": "HfO2 with Ca on 6.25% of the cation sites and compensating vacancies on 3.12% of the O sites, as a (111) film at 0% biaxial strain", "wanted": "its permittivity, stiffness and piezoelectric constants", "series": ["HfO2 with n Ca on cation sites and n anion vacancies, in a cell of 32 formula units, as a (111) film at 0% strain: the number n changes", "Fluorite oxides with 2 Ca on cation sites and 2 anion vacancies, in a cell of 32 formula units, as a (111) film at 0% strain: the host changes", "HfO2 with 2 X on cation sites and 2 anion vacancies, in a cell of 32 formula units, as a (111) film at 0% strain: the element X changes", "HfO2 with 2 Ca on cation sites and 2 anion vacancies, in a cell of 32 formula units, as a (111) film: the strain changes"], "method": "Plane-wave PAW DFT in our DFT code, at 0 K, in a neutral periodic cell of 32 formula units, Hf30Ca2O62, with a smooth cutoff centred at 570 eV (510 in HSE06). Structures were searched with the learned potential PET-MAD, and relaxed on the forces of r²SCAN+rVV10. The cations are in one fixed quasi-random arrangement. Vacancies and guest anions are on the lowest sites that a search of each stress-free phase found. The search for the tetragonal phase leans against forms in which Hf and Zr lose their eighth bond, so such a form can lie lower. The film is a bulk cell with no surfaces, whose plane is held at this strain from the same composition's stress-free polar phase (positive is tensile). It can stretch and shear out of that plane. The other phases are clamped to that plane, each in the lowest of the orientations that fit it best. One that wasn't found may last in an orientation that fits less well. Values in r²SCAN, PBEsol and LDA are each relaxed again in that functional, on its own lattice. Gaps are between the last filled and the first empty level on four k-points that include Γ, after a search for lower electronic states, and HSE06's are on the r²SCAN+rVV10 structures. Optical permittivities and Born charges are by perturbation theory, on k-points that our DFT code refines. The ions' harmonic response, the stiffness and the Berry phases are by finite differences on the k-point (¼, ¼, ¼).", "definitions": "Permittivities are relative and at fixed strain, stiffnesses are at fixed field, and piezoelectric constants are the proper ones. All are those of one domain, with no part from moving walls, hopping defects or a change of phase. Axes 1, 2 and 3 are x, y and z, which lie along or near each cell's a, b and c. In the polar phase a is the long axis, and c points along the polarisation as counted from the fluorite structure. The tetragonal phase has a cell like the fluorite's, and its fourfold axis is that of its largest shift, which is usually a. d33f is along the normal of the film, with the plane across it clamped. A mean is a third of the trace. Stiffnesses are the slopes of the stress in the strained state, and C13 is that of σ3. The effective polar frequency is that at which one vibration with all the Born charges' strength would give the ions' part of the permittivity. The shifts are means along axis 3, for a field or a strain along it, and linearity is tested only there. Coordinations are Hoppe's effective ones.", "known_errors": ["Mean errors of r²SCAN+rVV10 against measurements at room temperature, with marks that were set beforehand: monoclinic and polar fluorites' static permittivity, 17% on 4 values (mark 25%); bulk yttria-stabilised zirconia's static permittivity, 21% on 4 values (mark 20%) and 44% on 1 change with doping, which misses; doped tetragonal and cubic films' static permittivity, 41% on 6 values (mark 25%), which misses; yttria-stabilised zirconia's optical permittivity, 9% on 1 value (mark 10%).", "For HfO2 and its alloys alone, the sizes were off by these amounts: static permittivity −31 to +145% (8 values).", "For ZrO2 and its alloys alone, the sizes were off by these amounts: static permittivity −11 to +27% (6 values); optical permittivity +9% (1 value).", "Laboratories differ by up to about half on these permittivities. Stiffnesses, piezoelectric constants, strained films and uncompensated vacancies weren't checked against measurements.", "Against denser k-meshes, in one or two doped cells, the semilocal permittivities, stiffnesses and e33 moved by 0.2% at most, and the shears' e by under 2%, but the one k-point splits tetragonal HfO2's two equal principal values by up to 6%.", "In 16 polar cells VASP, along our DFT code's patterns of shifts, differed on average by 2.9% in the ions' part of ε33, 3.7% in e33 and 0.6% in C33.", "In 3 doped hafnias, the standard deviation between two or three quasi-random arrangements was 0 to 2% in the monoclinic phase's mean static permittivity, 1 to 5% in the polar one's, 18 to 39% in the tetragonal one's and 7 to 43% in e33.", "In 5 doped zirconias, the standard deviation between two or three quasi-random arrangements was 0 to 1% in the monoclinic phase's mean static permittivity, 1 to 10% in the polar one's, 2 to 7% in the tetragonal one's and 3 to 32% in e33."], "doubts": ["Some of these results are doubtful; see the notes after them."], "phases": {"polar orthorhombic (Pca2₁)": {"mean_static_permittivity": {"r²SCAN+rVV10": 20.7, "r²SCAN": 21.3, "PBEsol": 22.0, "LDA": 20.9}, "static_permittivity_normal_to_the_film": {"r²SCAN+rVV10": 21.2, "r²SCAN": 21.8, "PBEsol": 22.5, "LDA": 21.4}, "static_permittivity_11_22_33": {"r²SCAN+rVV10": [18.7, 21.4, 22.0], "r²SCAN": [19.2, 22.2, 22.6], "PBEsol": [19.9, 23.1, 23.0], "LDA": [18.8, 22.0, 21.8]}, "mean_optical_permittivity": {"r²SCAN+rVV10": 4.61, "r²SCAN": 4.58, "PBEsol": 5.0, "LDA": 5.02}, "e33_C_per_m2": {"r²SCAN+rVV10": -1.15, "r²SCAN": -1.02, "PBEsol": -1.07, "LDA": -1.2}, "e31_C_per_m2": {"r²SCAN+rVV10": -1.11, "r²SCAN": -1.36, "PBEsol": -1.09, "LDA": -0.79}, "e32_C_per_m2": {"r²SCAN+rVV10": -1.4, "r²SCAN": -1.39, "PBEsol": -1.34, "LDA": -1.32}, "e15_C_per_m2": {"r²SCAN+rVV10": -0.17, "r²SCAN": -0.24, "PBEsol": -0.17, "LDA": -0.08}, "e24_C_per_m2": {"r²SCAN+rVV10": 0.53, "r²SCAN": 0.51, "PBEsol": 0.57, "LDA": 0.61}, "d33f_pm_per_V": {"r²SCAN+rVV10": -1.78, "r²SCAN": -2.01, "PBEsol": -1.7, "LDA": -1.28}, "C11_C22_C33_GPa": {"r²SCAN+rVV10": [373, 380, 385], "r²SCAN": [353, 379, 385], "PBEsol": [355, 363, 369], "LDA": [389, 383, 385]}, "C23_C13_C12_GPa": {"r²SCAN+rVV10": [128, 118, 148], "r²SCAN": [127, 109, 138], "PBEsol": [125, 116, 143], "LDA": [135, 133, 162]}, "C44_C55_C66_GPa": {"r²SCAN+rVV10": [89, 82, 115], "r²SCAN": [88, 77, 111], "PBEsol": [83, 76, 108], "LDA": [87, 84, 117]}, "gap_eV": {"r²SCAN+rVV10": 4.0, "r²SCAN": 4.09, "PBEsol": 3.6, "LDA": 3.55, "HSE06": 5.16}, "lattice_constants_A": {"r²SCAN+rVV10": [5.238, 5.023, 5.088], "r²SCAN": [5.253, 5.036, 5.104], "PBEsol": [5.234, 5.023, 5.087], "LDA": [5.186, 4.982, 5.042]}, "what_explains_them_in_r²SCAN+rVV10": {"volume_per_cation_site_A3": 33.47, "density_g_per_cm3": 9.963, "by_element": {"Ca": {"coordination": 5.9, "bond_A": 2.304, "bader_charge_e": 1.58, "mean_born_charge_e": 2.54, "shift_against_O_pm_per_MV_per_cm": 0.83, "shift_against_O_pm_per_percent_of_strain": -1.72}, "Hf": {"coordination": 6.6, "bond_A": 2.124, "bader_charge_e": 2.72, "mean_born_charge_e": 5.14, "shift_against_O_pm_per_MV_per_cm": 0.74, "shift_against_O_pm_per_percent_of_strain": -0.87}, "O": {"coordination": 3.4, "bond_A": 2.129, "bader_charge_e": -1.37, "mean_born_charge_e": -2.57}}, "mean_stress_in_the_plane_GPa": 0.2, "anions'_mean_polar_shift_A": 0.267, "vacancies'_and_guest_anions'_sites": [{"what": "anion vacancy", "bonded_sites": ["Ca", "Hf", "Hf"], "nearest_dopant_A": 2.0, "nearest_vacancy_A": 6.9}, {"what": "anion vacancy", "bonded_sites": ["Ca", "Hf", "Hf"], "nearest_dopant_A": 2.0, "nearest_vacancy_A": 6.9}], "effective_polar_frequency_per_cm": 304, "ions'_part_of_the_permittivity_33": {"linear": 17.5, "between fields of ±1 MV/cm": 17.5}, "with_the_ions_clamped": {"e33_C_per_m2": 0.53, "C33_GPa": 432}, "ions'_part_of_e33_C_per_m2": {"linear": -1.68, "between strains of ±0.5%": -1.68}}}, "tetragonal (P4₂/nmc)": {"orientation": "It has its fourfold axis at about 55° to the film's normal.", "mean_static_permittivity": {"r²SCAN+rVV10": 27.4, "r²SCAN": 27.5, "PBEsol": 29.0, "LDA": 34.3}, "static_permittivity_normal_to_the_film": {"r²SCAN+rVV10": 27.4, "r²SCAN": 27.2, "PBEsol": 29.0, "LDA": 32.0}, "static_permittivity's_principal_values": {"r²SCAN+rVV10": [22.8, 27.3, 32.1], "r²SCAN": [23.5, 27.7, 31.2], "PBEsol": [24.4, 29.3, 33.2], "LDA": [23.7, 31.2, 47.9]}, "mean_optical_permittivity": {"r²SCAN+rVV10": 4.62, "r²SCAN": 4.6, "PBEsol": 5.01, "LDA": 5.04}, "gap_eV": {"r²SCAN+rVV10": 4.64, "r²SCAN": 4.66, "PBEsol": 4.09, "LDA": 4.1, "HSE06": 5.8}, "lattice_constants_A": {"r²SCAN+rVV10": [5.116, 5.092, 5.146], "r²SCAN": [5.131, 5.105, 5.163], "PBEsol": [5.114, 5.09, 5.144], "LDA": [5.066, 5.046, 5.095]}, "share_of_Hf_and_Zr_with_eight_bonds_of_those_that_vacancies_allow": {"r²SCAN+rVV10": 0.27, "r²SCAN": 0.27, "PBEsol": 0.27, "LDA": 0.4}, "what_explains_them_in_r²SCAN+rVV10": {"angles_deg": [88.5, 90.7, 90.7], "volume_per_cation_site_A3": 33.5, "density_g_per_cm3": 9.956, "by_element": {"Ca": {"coordination": 6.9, "bond_A": 2.385, "bader_charge_e": 1.6, "mean_born_charge_e": 2.53, "shift_against_O_pm_per_MV_per_cm": 0.94}, "Hf": {"coordination": 6.7, "bond_A": 2.135, "bader_charge_e": 2.73, "mean_born_charge_e": 5.17, "shift_against_O_pm_per_MV_per_cm": 0.75}, "O": {"coordination": 3.4, "bond_A": 2.142, "bader_charge_e": -1.37, "mean_born_charge_e": -2.59}}, "mean_stress_in_the_plane_GPa": 2.4, "anions'_mean_tetragonal_shift_along_a_b_c_A": [0.07, 0.08, 0.16], "vacancies'_and_guest_anions'_sites": [{"what": "anion vacancy", "bonded_sites": ["Ca", "Hf", "Hf", "Hf"], "nearest_dopant_A": 2.1, "nearest_vacancy_A": 3.3}, {"what": "anion vacancy", "bonded_sites": ["Ca", "Hf", "Hf", "Hf"], "nearest_dopant_A": 2.1, "nearest_vacancy_A": 3.3}], "effective_polar_frequency_per_cm": 256, "ions'_part_of_the_permittivity_33": {"linear": 18.9, "between fields of ±1 MV/cm": 19.0}}}, "monoclinic (P2₁/c)": {"not_found": "It distorted past our own limits for counting it as that phase. It ended 0.34 Å rms from the pure monoclinic phase, with 4 atoms over 0.7 Å from its sites, and 43% of the way to the polar phase."}}, "r²SCAN+rVV10_structure_of_the_polar_phase": {"cell_A": [[10.476, 0.002, 0.008], [-0.006, 10.047, 0.008], [-0.006, 0.002, 10.177]], "fractional_positions": {"Ca": "0.9879 0.9941 0.9911; 0.7621 0.4906 0.7465", "Hf": "0.9825 0.9897 0.5039; 0.0158 0.7547 0.7517; 0.0184 0.7576 0.2497; 0.9834 0.4862 0.9951; 0.9800 0.4932 0.5031; 0.0124 0.2589 0.7477; 0.0097 0.2682 0.2675; 0.7668 0.9857 0.7462; 0.7703 0.9952 0.2527; 0.7424 0.7678 0.0183; 0.7344 0.7600 0.4968; 0.7669 0.4929 0.2499; 0.7344 0.2558 0.0012; 0.7317 0.2571 0.5025; 0.4838 0.9885 0.9973; 0.4815 0.9927 0.4978; 0.4991 0.7645 0.7395; 0.5154 0.7591 0.2498; 0.4917 0.4918 0.0026; 0.4861 0.4869 0.5023; 0.5191 0.2566 0.7500; 0.5179 0.2574 0.2507; 0.2570 0.9902 0.7538; 0.2642 0.9891 0.2514; 0.2327 0.7561 0.0002; 0.2304 0.7575 0.4990; 0.2674 0.4906 0.7466; 0.2683 0.4905 0.2477; 0.2520 0.2639 0.9909; 0.2341 0.2568 0.4986", "O": "0.8559 0.8426 0.8706; 0.8813 0.8483 0.6244; 0.8689 0.8566 0.3772; 0.8779 0.8472 0.1340; 0.9391 0.5897 0.8263; 0.8200 0.5929 0.5516; 0.9361 0.5864 0.3144; 0.8129 0.5852 0.0611; 0.8793 0.3346 0.8840; 0.8838 0.3487 0.6209; 0.8650 0.3557 0.3779; 0.8877 0.3572 0.1313; 0.9304 0.0830 0.7883; 0.8095 0.0810 0.5597; 0.9368 0.0911 0.3209; 0.8204 0.0996 0.0835; 0.6130 0.8630 0.8757; 0.6269 0.8913 0.6258; 0.6143 0.8939 0.3754; 0.6328 0.9019 0.1267; 0.5750 0.6524 0.5827; 0.6840 0.6633 0.3153; 0.5721 0.6599 0.0709; 0.6137 0.3841 0.8810; 0.6241 0.3841 0.6203; 0.6180 0.3964 0.3739; 0.6368 0.3918 0.1272; 0.6766 0.1445 0.8293; 0.5664 0.1527 0.5744; 0.6809 0.1600 0.3230; 0.5609 0.1569 0.0727; 0.3629 0.8567 0.8729; 0.3755 0.8586 0.6221; 0.3660 0.8526 0.3737; 0.3865 0.8555 0.1220; 0.4532 0.5908 0.8224; 0.3244 0.5945 0.5742; 0.4335 0.5886 0.3192; 0.3181 0.5849 0.0690; 0.3717 0.3597 0.8706; 0.3817 0.3522 0.6236; 0.3666 0.3554 0.3733; 0.3887 0.3556 0.1235; 0.4243 0.0923 0.8249; 0.3136 0.0909 0.5738; 0.4303 0.0911 0.3228; 0.3055 0.0885 0.0710; 0.1211 0.8808 0.8702; 0.1303 0.8952 0.6236; 0.1162 0.8933 0.3769; 0.1393 0.8851 0.1302; 0.1910 0.6554 0.8194; 0.0707 0.6567 0.5733; 0.1855 0.6563 0.3231; 0.0722 0.6473 0.0763; 0.1254 0.3951 0.8752; 0.1354 0.3931 0.6261; 0.1173 0.3987 0.3762; 0.1329 0.3568 0.1228; 0.1684 0.1499 0.8420; 0.0673 0.1615 0.5644; 0.1793 0.1588 0.3157"}}, "notes_on_the_results": {"doubts": ["In every method the tetragonal cell has distorted with the cell's own period, and only 27 to 40% of the Hf and Zr that could have eight bonds keep them. That can halve its permittivity."]}, "run_times": ["one phase's search with PET-MAD, and its r²SCAN+rVV10 relaxations in our DFT code, 3 runs (94 atoms): 1,249 to 2,101 s each on 4 vCPUs (AMD EPYC).", "one phase's search with PET-MAD, and its r²SCAN+rVV10 relaxations in our DFT code, 3 runs (94 atoms): 1,727 to 3,082 s each on 8 vCPUs (AMD EPYC).", "one phase's r²SCAN+rVV10 relaxations in our DFT code as a clamped film, with starts and steps from PET-MAD, 3 runs (94 atoms): 157 to 652 s each on 8 vCPUs (AMD EPYC, Intel Xeon).", "r²SCAN+rVV10 relaxations and responses to fields and strains, for 2 phases, in our DFT code (94 atoms): 3,911 s on 16 vCPUs (Intel Xeon).", "the phases relaxed again in r²SCAN, in our DFT code, with steps from PET-MAD (94 atoms): 120 s on 8 vCPUs (Intel Xeon).", "r²SCAN relaxations and responses to fields and strains, for 2 phases, in our DFT code (94 atoms): 1,747 s on 16 vCPUs (Intel Xeon).", "the phases relaxed again in PBEsol, in our DFT code, with steps from PET-MAD (94 atoms): 124 s on 8 vCPUs (Intel Xeon).", "PBEsol relaxations and responses to fields and strains, for 2 phases, in our DFT code (94 atoms): 1,158 s on 16 vCPUs (Intel Xeon).", "the phases relaxed again in LDA, in our DFT code, with steps from PET-MAD (94 atoms): 269 s on 8 vCPUs (Intel Xeon).", "LDA relaxations and responses to fields and strains, for 2 phases, in our DFT code (94 atoms): 1,448 s on 16 vCPUs (Intel Xeon).", "HSE06 single points in our DFT code, with a search for lower electronic states (94 atoms): 22 s on one H100."]}